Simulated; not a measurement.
{"formula": "AmI2", "space_group": "P2_1/c", "property": "electronic permittivity and Born charges", "method": {"name": "HSE06 perturbation theory, with the ions held, on the structure from r²SCAN+rVV10, in its magnetic order", "program": "dft", "known_error": "In our tests of HSE06 on 15 magnetic insulators, beside four in which it gave no value or didn't finish, the electronic permittivity was typically 6% from the measured one, and no crystal's mean error was much over 10%, except in two compounds of Eu, whose values were 20 and 51% too high."}, "notes": ["The indices and the reflectance, at normal incidence, hold well below the gap and above the vibrations, and the polarisability is by Clausius and Mossotti's relation. A single permittivity is a mean over directions, and the single index and the reflectance follow from the mean electronic permittivity. The principal indices are listed lowest first, and the birefringence is their spread.", "Tensors have x along a and y in the plane of a and b, and a Born tensor is that of the atom at its site's listed position, with a row for each direction of the field. An element's sites are numbered in the structure's order.", "The structure's stability wasn't tested in HSE06.", "The remaining notes are on the crystal's structure and ground state.", "Nearly all the compounds of Am from which the hull is built are copies of like elements' compounds, so a missing competing phase is likelier than usual.", "In our tests against measurement, r²SCAN bound trivalent americium too weakly, by about 0.8 eV for each Am atom, and tetravalent by 0.4. So it can make americium divalent where it really isn't.", "r²SCAN puts the filled 5f levels of americium too high and the empty ones too low, so the real gap may be much wider than r²SCAN's, as it was by 1.5 to 2 eV in our tests of three dioxides.", "The ground state's two gaps alone don't show whether spin–orbit coupling has inverted the bands.", "With spin–orbit coupling a gap in r²SCAN+rVV10 is usually too narrow, unless the bands are inverted, so it needn't be nearer the real one than the gap without.", "r²SCAN+rVV10 can choose the wrong magnetic order, or give one to a crystal that really has none."], "caution": "Some of these results are doubtful; see the notes after them.", "structure": {"cell": {"a": 7.389, "b": 8.207, "c": 7.779, "beta": 97.52}, "sites": [["Am", "4e", 0.2069, 0.0558, 0.3082], ["I", "4e", 0.0865, 0.7241, 0.5025], ["I", "4e", 0.3993, 0.1068, 0.717]], "relaxed_in": "r²SCAN+rVV10", "starting_structure": "a measured one from the Crystallography Open Database"}, "values": {"electronic_permittivity": 4.83, "refractive_index": 2.2, "principal_refractive_indices": [2.161, 2.2, 2.234], "birefringence": 0.073, "reflectance_below_the_gap": 0.14, "electronic_polarisability_Å3_per_formula_unit": 15.7, "electronic_permittivity_tensor": [[4.76, 0, 0.08], [0, 4.99, 0], [0.08, 0, 4.75]], "born_charges_e": [{"site": "Am", "mean": 2.62, "tensor": [[2.55, 0.15, 0.09], [-0.08, 2.8, -0.02], [0.08, -0.2, 2.52]]}, {"site": "I1", "mean": -1.29, "tensor": [[-1.01, 0.02, -0.02], [0.01, -1.52, 0.2], [-0.03, 0.26, -1.34]]}, {"site": "I2", "mean": -1.33, "tensor": [[-1.54, 0.48, -0.08], [0.54, -1.28, -0.31], [-0.05, -0.27, -1.18]]}]}, "ground_state": {"method": "r²SCAN+rVV10", "program": "dft", "energy_above_hull_meV_per_atom": 0, "magnetic_order": "ferromagnetic"}, "notes_on_the_results": {"notes": ["The field's k-mesh was a little too coarse. So HSE06's response is corrected by half of the change that PBEsol+U shows from that mesh to a converged one, since HSE06's electronic permittivity changed by about that share in our tests. Uncorrected, the mean electronic permittivity is 4.81.", "Where the gap without exact exchange is narrow or closed, as it is here, HSE06's electronic permittivity can be far off.", "Spin–orbit coupling more than halves the gap in r²SCAN+rVV10, so these values, which leave it out, may be far off.", "The remaining notes are on the crystal's structure and ground state.", "Its volume ends 6% smaller than in the measured structure from which it began, which is beyond the usual error.", "The gap depends on the magnetic order: on the k-points of the final runs in r²SCAN+rVV10, an order with opposed spins at +4.2 meV per Am has a gap about 0.3 eV wider than the given order's."]}, "run_times": {"this_property": ["HSE06 single point (12 atoms, 3×3×3 k-mesh, spin-polarised): 13 min on 16 vCPUs (Intel Xeon).", "HSE06 DFPT permittivity and Born charges with their ground state (12 atoms, 3×3×3 k-mesh, spin-polarised): 63 min on 32 vCPUs (Intel Xeon).", "PBEsol+U single point (12 atoms, 3×3×3 k-mesh, spin-polarised): 29 s on 4 vCPUs (AMD EPYC).", "PBEsol+U single point (12 atoms, 90 k-points, spin-polarised): 68 s on 16 vCPUs (Intel Xeon).", "PBEsol+U single point with band energies, 2 runs (12 atoms, 90 k-points, spin-polarised): 95 s (bands at 38 k-points) and 2.2 min (bands at 70 k-points) on 16 vCPUs (Intel Xeon).", "PBEsol+U DFPT permittivity and Born charges with their ground state (12 atoms, 3×3×3 k-mesh, spin-polarised): 6.5 min on 16 vCPUs (Intel Xeon).", "PBEsol+U DFPT permittivity and Born charges with their ground state (12 atoms, 36 k-points, 384-point k-mesh for the field's response in a reduced basis, spin-polarised): 5.2 min on 32 vCPUs (Intel Xeon).", "Together these used 43 vCPU-hours."]}}